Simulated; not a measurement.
{"formula": "LiIn2PaSe4", "space_group": "P2/m", "property": "electric field gradients and quadrupole couplings", "method": {"name": "r²SCAN+rVV10", "program": "dft", "known_error": "In our tests on 74 crystals, 83 quadrupole couplings of various elements lay typically 10% from the measured ones, and within 25% four times in five, though small ones can be far off."}, "notes": ["The gradients are for atoms at rest. Vzz is the tensor's principal value of largest size. A coupling is the size of eQVzz/h, for the isotope's tabulated quadrupole moment Q (Stone, IAEA, INDC(NDS)-0833, 2021). A site's number counts its element's sites in the structure's order.", "Spin–orbit coupling is left out, which can move the gradients at and beside In and Pa. In our tests it moved some heavy elements' by next to nothing, and Bi's in Bi₂Se₃ by over half.", "The remaining notes are on the crystal's structure and ground state.", "Few compounds of Pa have been made, so a missing competing phase is likelier than usual.", "The ground state's two gaps alone don't show whether spin–orbit coupling has inverted the bands.", "With spin–orbit coupling a gap in r²SCAN+rVV10 is usually too narrow, unless the bands are inverted, so it needn't be nearer the real one than the gap without."], "caution": "Some of these results are doubtful; see the notes after them.", "values": {"sites": {"Li": {"Vzz_1e21_V_per_m2": -0.009, "asymmetry": 0.59, "isotope": "7Li", "quadrupole_coupling_size_MHz": 0.0087, "highest_NQR_line_MHz": 0.0046}, "In1": {"Vzz_1e21_V_per_m2": -3.51, "asymmetry": 0.28, "Vzz_axis": "at 17° to its shortest bond (to Se)", "isotope": "115In", "quadrupole_coupling_size_MHz": 65.4, "highest_NQR_line_MHz": 10.8}, "In2": {"Vzz_1e21_V_per_m2": -2.21, "asymmetry": 0.65, "Vzz_axis": "at 57° to its shortest bond (to Se)", "isotope": "115In", "quadrupole_coupling_size_MHz": 41.2, "highest_NQR_line_MHz": 6.63}, "Pa": {"Vzz_1e21_V_per_m2": null}, "Se1": {"Vzz_1e21_V_per_m2": 5.3, "asymmetry": 0.52}, "Se2": {"Vzz_1e21_V_per_m2": 5.66, "asymmetry": 0.98}}}, "structure": {"cell": {"a": 6.746, "b": 4.158, "c": 7.951, "beta": 106.82}, "sites": [["Li", "1a", 0, 0, 0], ["In", "1f", 0, 0.5, 0.5], ["In", "1g", 0.5, 0, 0.5], ["Pa", "1e", 0.5, 0.5, 0], ["Se", "2m", 0.2651, 0, 0.7937], ["Se", "2n", 0.2524, 0.5, 0.2107]], "relaxed_in": "r²SCAN+rVV10", "starting_structure": "a calculated one from the Alexandria database"}, "ground_state": {"method": "r²SCAN+rVV10", "program": "dft", "energy_above_hull_meV_per_atom": 94, "magnetic_order": "none"}, "notes_on_the_results": {"notes": ["In 10²¹ V/m², Vzz comes out as −23.8 (asymmetry 0.86) at Pa. That isn't given as a value, since the f shell may be partly filled, and this calculation can't be relied on for which of its orbitals are filled.", "By Löwdin's projections, In1's p orbital along the axis of Vzz holds 0.38 electrons, and the two across it 0.31 each on average; In2's p orbital along the axis of Vzz holds 0.38 electrons, and the two across it 0.34 each on average. These counts move charge from anions to cations, so they compare only between sites with like neighbours, and to about 0.03 electron. In our tests an imbalance of under 0.2 electron followed the gradient poorly.", "Where the asymmetry is near 1, Vzz's sign and axis say little.", "The remaining notes are on the crystal's structure and ground state.", "In r²SCAN+rVV10, a gap as narrow as this crystal's is often half the real one, or less."]}, "run_times": {"this_property": ["r²SCAN+rVV10 single point with electric field gradients (8 atoms, 180 k-points): 41 s on 4 vCPUs (Intel Xeon).", "r²SCAN+rVV10 single point (8 atoms, 180 k-points): 51 s on 4 vCPUs (Intel Xeon).", "Together these used 6.1 vCPU-minutes."]}}